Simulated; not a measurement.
{"formula": "C10H14MnN8O2", "space_group": "P-1", "property": "Bader charges", "method": {"name": "r²SCAN+rVV10, with Bader's analysis of the density", "program": "our DFT code", "known_error": "In our tests on over 100 crystals, our DFT code's and VASP's mean charges of an element differed by 0.01 e in the median, and by about 0.3 e at most, in perchlorates, where our DFT code's match a calculation with all the electrons."}, "notes": ["Sites are numbered by element in the order of the structure's list, and are given only where an element's atoms differ by 0.05 e or more.", "A Bader charge is not an oxidation state: in a salt it's usually smaller, and in an alloy it also counts how the atoms share the space.", "Our own script averages the atoms' charges, and gives any maximum of the density on a bond between two like atoms of a non-metal or metalloid to those atoms.", "The remaining notes are on the crystal's structure and ground state.", "Without a U, the gap in r²SCAN+rVV10 of a compound with moments on an open d shell can be several times too narrow.", "r²SCAN+rVV10 can choose the wrong magnetic order, or give one to a crystal that really has none."], "structure": {"cell": {"a": 6.258, "b": 7.392, "c": 8.09, "alpha": 99.92, "beta": 104.8, "gamma": 103.12}, "sites": [["Mn", "1a", 0, 0, 0], ["C", "2i", 0.1485, 0.8062, 0.535], ["C", "2i", 0.2075, 0.634, 0.9068], ["C", "2i", 0.2476, 0.3314, 0.871], ["C", "2i", 0.423, 0.6853, 0.4059], ["C", "2i", 0.453, 0.1246, 0.2914], ["O", "2i", 0.2485, 0.1277, 0.2636], ["N", "2i", 0.1607, 0.771, 0.964], ["N", "2i", 0.2365, 0.1774, 0.8934], ["N", "2i", 0.2684, 0.4946, 0.8317], ["N", "2i", 0.3816, 0.7931, 0.5564], ["H", "2i", 0.0295, 0.6635, 0.5077], ["H", "2i", 0.0955, 0.8698, 0.4245], ["H", "2i", 0.1421, 0.8947, 0.6546], ["H", "2i", 0.3233, 0.5347, 0.3735], ["H", "2i", 0.3945, 0.3044, 0.5627], ["H", "2i", 0.3696, 0.7431, 0.2914], ["H", "2i", 0.5103, 0.0497, 0.1891]], "relaxed_in": "r²SCAN+rVV10", "starting_structure": "a measured one from the Crystallography Open Database"}, "values": {"mean_charges_e": {"Mn": 1.61, "C": 1.14, "O": -1.27, "N": -1.43, "H": 0.07}, "charges_of_unlike_sites_e": {"C1": 0.32, "C2": 1.79, "C3": 1.78, "C4": 0.32, "C5": 1.49, "N1": -1.44, "N2": -1.43, "N3": -1.53, "N4": -1.31, "H1": 0.03, "H2": 0.06, "H3": 0.09, "H4": 0.05, "H5": 0.07, "H6": 0.05, "H7": 0.11}, "mean_basin_volumes_Å3": {"Mn": 9.8, "C": 7.9, "O": 16.4, "N": 16.7, "H": 6.1}}, "ground_state": {"method": "r²SCAN+rVV10", "program": "our DFT code", "energy_above_hull_meV_per_atom": 222, "magnetic_order": "antiferromagnetic"}, "notes_on_the_results": {"notes": ["The remaining notes are on the crystal's structure and ground state.", "Its volume ends 7% smaller than in the measured structure from which it began. The calculation leaves out thermal and zero-point expansion."]}, "run_times": {"this_property": ["Our DFT code, r²SCAN+rVV10 single point with Bader charges (70 atoms, 72 k-points, spin-polarised): 2.7 min on 16 vCPUs (AMD EPYC)."]}}